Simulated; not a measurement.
{"formula": "Mn3FeCr2(PO4)6", "space_group": "P1", "property": "band gap and magnetic moments under pressure", "method": {"name": "r²SCAN+U (U = 1.7 eV on Mn, 2.5 eV on Fe and 1 eV on Cr), from cells of slightly less and more volume with the shape and atoms relaxed, at 0 K", "program": "dft", "known_error": "In our tests of r²SCAN on nine mostly stiff crystals without moments, the gap's dE/d ln V was on average 1.0 eV from the measured one and its dE/dP 7 meV per GPa, though a soft crystal's error per GPa can be many times that, and those tests say nothing of a magnet's slopes."}, "notes": ["The remaining notes are on the crystal's structure and ground state.", "In our tests on oxides, the gap in r²SCAN with a U missed measured ones by 0.5 eV on average, and was about as often too wide as too narrow.", "r²SCAN+U can choose the wrong magnetic order, or give one to a crystal that really has none.", "With a U, an order of the d orbitals can distort a crystal far more than it really does."], "caution": "Some of these results are doubtful; see the notes after them.", "structure": {"cell": {"a": 8.193, "b": 8.264, "c": 8.434, "alpha": 61.51, "beta": 62.12, "gamma": 62.16}, "sites": [["Mn", "1a", 0, 0, 0], ["Mn", "1a", 0.2076, 0.2137, 0.2147], ["Mn", "1a", 0.4912, 0.5082, 0.4999], ["Fe", "1a", 0.7001, 0.7132, 0.7144], ["Cr", "1a", 0.3494, 0.3593, 0.3595], ["Cr", "1a", 0.848, 0.8606, 0.856], ["P", "1a", 0.0982, 0.8119, 0.4115], ["P", "1a", 0.2975, 0.6095, 0.9127], ["P", "1a", 0.4005, 0.1122, 0.806], ["P", "1a", 0.6004, 0.9078, 0.3074], ["P", "1a", 0.8088, 0.3998, 0.1048], ["P", "1a", 0.8908, 0.3153, 0.6078], ["O", "1a", 0.0254, 0.8438, 0.2633], ["O", "1a", 0.0911, 0.7702, 0.9297], ["O", "1a", 0.0973, 0.308, 0.4639], ["O", "1a", 0.1702, 0.9713, 0.3688], ["O", "1a", 0.2432, 0.0405, 0.8405], ["O", "1a", 0.2621, 0.607, 0.4244], ["O", "1a", 0.2793, 0.4512, 0.1165], ["O", "1a", 0.3341, 0.5456, 0.7579], ["O", "1a", 0.3626, 0.1833, 0.9563], ["O", "1a", 0.4185, 0.2672, 0.6002], ["O", "1a", 0.4392, 0.1125, 0.296], ["O", "1a", 0.4518, 0.6817, 0.8817], ["O", "1a", 0.53, 0.7525, 0.339], ["O", "1a", 0.6024, 0.4097, 0.2501], ["O", "1a", 0.6057, 0.9534, 0.7901], ["O", "1a", 0.6662, 0.8639, 0.4672], ["O", "1a", 0.7392, 0.3683, 0.5212], ["O", "1a", 0.7543, 0.931, 0.1046], ["O", "1a", 0.7945, 0.6067, 0.9531], ["O", "1a", 0.8348, 0.464, 0.695], ["O", "1a", 0.8648, 0.2439, 0.0257], ["O", "1a", 0.9018, 0.1078, 0.7527], ["O", "1a", 0.9485, 0.7915, 0.6157], ["O", "1a", 0.9604, 0.3581, 0.1856]], "relaxed_in": "r²SCAN+U (U = 1.7 eV on Mn, 2.5 eV on Fe and 1 eV on Cr)", "starting_structure": "a calculated one from the Materials Project"}, "values": {"gap_slope_with_pressure_meV_per_GPa": 0.3, "gap_slope_with_log_volume_eV": -0.05, "least_direct_gap_slope_with_log_volume_eV": 0.24, "log_moment_slope_with_log_volume": 0.21, "hydrostatic_bulk_modulus_GPa": 146}, "ground_state": {"method": "r²SCAN+U", "program": "dft", "energy_above_hull_meV_per_atom": 77, "band_gap_eV": 1.17, "magnetic_order": "antiferromagnetic"}, "notes_on_the_results": {"notes": ["With 2% less and more volume (steps of 0.02 in ln V), and the shape and atoms relaxed, in the same magnetic order, the pressure changes by +3.03 and −2.81 GPa, which is a bulk modulus of 146 GPa. Each 1% of volume changes a by 0.31%, b by 0.36% and c by 0.52%, and the angles too.", "The r²SCAN+U gap changes by +2 meV when squeezed and by 0 meV when stretched, so dE/d ln V is −0.05 eV and dE/dP is 0.3 meV per GPa. The two sides differ, so that slope is rough.", "The least direct gap changes by −5 meV when squeezed and by +4 meV when stretched, so its dE/d ln V is 0.24 eV and its dE/dP is −1.6 meV per GPa.", "The integral of the spin density's size, which is 0.65 μB per atom, changes by −0.40% when squeezed and by +0.43% when stretched, so d ln m/d ln V is 0.21.", "A slope of under 1 eV in the volume is within the method's error, so even its sign is unsure.", "The remaining notes are on the crystal's structure and ground state.", "The crystal's relaxation began in space group R3 with 36 atoms in the primitive cell, and didn't keep that symmetry."]}, "run_times": {"this_property": ["r²SCAN+U relaxation in a fixed cell, 11 runs (72 atoms, 60 k-points, spin-polarised): from 5.3 min (6 steps) to 28 min (10 steps) on 16 vCPUs, summing to 3.1 h.", "r²SCAN+U single point with band energies, 3 runs (72 atoms, 60 k-points, spin-polarised): from 2.8 min to 7.8 min (both of those: bands at 49 k-points) on 16 vCPUs, summing to 17 min.", "Together these used 54 vCPU-hours."]}}